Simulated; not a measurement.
{"series": "Exchange of H in SiH4 with a co-reactant, in the gas", "what_changes": "the co-reactant", "about": "These values are gathered from the members' own records, and the series may have further members that aren't given here. A pair of members is compared in the methods that have both. The methods disagree on it if two put it in opposite orders, each by more than any stated margin, and it's otherwise too close to tell if one is within that margin. Signs are counted likewise. A percentage is null where the mean size is within the margin. Agreement between methods doesn't show that they're right.", "quantities": [{"quantity": "the reaction's enthalpy at 298 K, in kJ/mol", "methods_and_checks": ["Single points, in Gaussian bases, on PBE0-D3(BJ) structures, with shared vibrational and spin–orbit terms. CCSD(T) is in a triple-zeta basis, with MP2's correction to quadruple zeta. A member may never have been made. The check that follows covers only the members that are marked as within it. On 30 measured exchange enthalpies (nearly all the mean, per ligand, of replacing all of a centre's halides, methyls or hydrides with HF or water), ωB97M-V is off by a mean of 5 kJ/mol (11%), and passes the marks that were set beforehand."], "members": [{"member": "HF, which leaves F on the centre and gives H–H", "note": "It's within the check.", "ωB97M-V": -110.1, "PBE0-D3(BJ)": -100.1, "r²SCAN-D4": -114.2, "ωB97M(2)": -109.4, "CCSD(T)": -111.6}, {"member": "NH3, which leaves NH2 on the centre and gives H–H", "note": "It's within the check.", "ωB97M-V": -30.1, "PBE0-D3(BJ)": -25.5, "r²SCAN-D4": -31.5, "ωB97M(2)": -29.1, "CCSD(T)": -30.4}, {"member": "H2O, which leaves OH on the centre and gives H–H", "note": "It's within the check.", "ωB97M-V": -68.2, "PBE0-D3(BJ)": -60.8, "r²SCAN-D4": -71.6, "ωB97M(2)": -67.7, "CCSD(T)": -69.5}, {"member": "H2S, which leaves SH on the centre and gives H–H", "ωB97M-V": -35.4, "PBE0-D3(BJ)": -38.3, "r²SCAN-D4": -41.3, "ωB97M(2)": -34.5, "CCSD(T)": -35.5}], "agreement": {"margin": 4.0, "all methods": {"on_each_member's_sign": {"agree": 4, "disagree": 0}, "on_each_pair's_order": {"agree": 6, "disagree": 0}}, "PBE0-D3(BJ) against ωB97M-V": {"on_each_member's_sign": {"agree": 4, "disagree": 0}, "on_each_pair's_order": {"agree": 6, "disagree": 0}, "mean_difference": 4.78, "mean_absolute_difference_as_percent_of_the_mean_size": 10.2, "mean_absolute_difference_in_changes_between_members_as_percent_of_their_mean_size": 15.2}, "r²SCAN-D4 against ωB97M-V": {"on_each_member's_sign": {"agree": 4, "disagree": 0}, "on_each_pair's_order": {"agree": 6, "disagree": 0}, "mean_difference": -3.7, "mean_absolute_difference_as_percent_of_the_mean_size": 6.1, "mean_absolute_difference_in_changes_between_members_as_percent_of_their_mean_size": 5.2}, "ωB97M(2) against ωB97M-V": {"on_each_member's_sign": {"agree": 4, "disagree": 0}, "on_each_pair's_order": {"agree": 6, "disagree": 0}, "mean_difference": 0.775, "mean_absolute_difference_as_percent_of_the_mean_size": 1.3, "mean_absolute_difference_in_changes_between_members_as_percent_of_their_mean_size": 0.6}, "CCSD(T) against ωB97M-V": {"on_each_member's_sign": {"agree": 4, "disagree": 0}, "on_each_pair's_order": {"agree": 6, "disagree": 0}, "mean_difference": -0.8, "mean_absolute_difference_as_percent_of_the_mean_size": 1.3, "mean_absolute_difference_in_changes_between_members_as_percent_of_their_mean_size": 1.9}}}, {"quantity": "the saddle point's enthalpy over the separate reactants at 298 K, in kJ/mol", "methods_and_checks": ["Single points, in Gaussian bases, on PBE0-D3(BJ) structures, with shared vibrational and spin–orbit terms. CCSD(T) is in a triple-zeta basis, with MP2's correction to quadruple zeta. A member may never have been made. The check that follows covers only the members that are marked as within it. A check on 9 measured activation energies (of β-hydride elimination from alkyls of B, Al and Ga, and of the decay of SiH4, Si2H6 and GeH4) missed its marks, as only 5 gave a saddle in PBE0. With ωB97M-V added for such saddles, 9 of the same cases give one, and ωB97M-V is off by a mean of 10 kJ/mol (6.3%), and most on Si2H6, whose saddle lies under its products. Its changes between like molecules are 83% off, and too few are clear for a verdict. Any complex of the two reactants isn't calculated here. Where a Lewis acid meets a base such as NH3 or H2O, the barrier from their complex can be higher by 100 kJ/mol or more."], "members": [{"member": "HF, which leaves F on the centre and gives H–H", "ωB97M-V": 128.3, "PBE0-D3(BJ)": 122.7, "r²SCAN-D4": 112.6, "ωB97M(2)": 135.6, "CCSD(T)": 141.1}, {"member": "NH3, which leaves NH2 on the centre and gives H–H", "ωB97M-V": 171.7, "PBE0-D3(BJ)": 156.2, "r²SCAN-D4": 155.8, "ωB97M(2)": 179.0, "CCSD(T)": 181.3}, {"member": "H2O, which leaves OH on the centre and gives H–H", "ωB97M-V": 153.6, "PBE0-D3(BJ)": 144.1, "r²SCAN-D4": 138.8, "ωB97M(2)": 161.3, "CCSD(T)": 164.4}, {"member": "H2S, which leaves SH on the centre and gives H–H", "ωB97M-V": 205.2, "PBE0-D3(BJ)": 179.3, "r²SCAN-D4": 177.1, "ωB97M(2)": 213.3, "CCSD(T)": 211.6}], "agreement": {"margin": 4.0, "all methods": {"on_each_member's_sign": {"agree": 4, "disagree": 0}, "on_each_pair's_order": {"agree": 6, "disagree": 0}}, "PBE0-D3(BJ) against ωB97M-V": {"on_each_member's_sign": {"agree": 4, "disagree": 0}, "on_each_pair's_order": {"agree": 6, "disagree": 0}, "mean_difference": -14.1, "mean_absolute_difference_as_percent_of_the_mean_size": 8.6, "mean_absolute_difference_in_changes_between_members_as_percent_of_their_mean_size": 26.9}, "r²SCAN-D4 against ωB97M-V": {"on_each_member's_sign": {"agree": 4, "disagree": 0}, "on_each_pair's_order": {"agree": 6, "disagree": 0}, "mean_difference": -18.6, "mean_absolute_difference_as_percent_of_the_mean_size": 11.3, "mean_absolute_difference_in_changes_between_members_as_percent_of_their_mean_size": 16.1}, "ωB97M(2) against ωB97M-V": {"on_each_member's_sign": {"agree": 4, "disagree": 0}, "on_each_pair's_order": {"agree": 6, "disagree": 0}, "mean_difference": 7.6, "mean_absolute_difference_as_percent_of_the_mean_size": 4.6, "mean_absolute_difference_in_changes_between_members_as_percent_of_their_mean_size": 1.1}, "CCSD(T) against ωB97M-V": {"on_each_member's_sign": {"agree": 4, "disagree": 0}, "on_each_pair's_order": {"agree": 6, "disagree": 0}, "mean_difference": 9.9, "mean_absolute_difference_as_percent_of_the_mean_size": 6.0, "mean_absolute_difference_in_changes_between_members_as_percent_of_their_mean_size": 8.2}}}]}